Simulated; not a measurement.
{"property": "migration barrier of a dopant or an impurity", "host": "SiO2", "host_structure": "α-quartz", "guest": "Ar", "defect": "interstitial Ar", "charge": 0, "unpaired_electrons": 0, "choice_of_charge": "Only this charge was tried. It needn't be the stable one at a given Fermi level.", "definition": "The highest point of the lowest path that was found on which the guest can travel without end in at least one direction, counted from the defect's lowest form (a form is a relaxed local minimum), at a fixed charge and spin. As for diffusion in equilibrium, the path needn't pass through that form, though a guest that starts there has to get out of it first. The guest may take a host atom's site while that atom stays beside it (within 3.3 Å for the lowest form, unless the path has a lower one, and about 4.7 Å on the way, or 0.3 Å more in the larger cell). It leaves out the energy to form the defect, and any trapping at others.", "method": "Plane-wave PAW DFT in our DFT code, on the host's r²SCAN lattice, with the supercell fixed and all atoms free. Forms were relaxed from many starts and joined by climbing-image elastic bands, in r²SCAN at 420 eV, in 72 sites with one mean-value k-point. The search then went on from its low forms and hops in 243 sites with the Γ point. In all it took 68 relaxations and 50 bands in r²SCAN. r²SCAN's barrier is from single points on the deciding structures, at 520 eV with one mean-value k-point. HSE06's adds to each of those the change from r²SCAN to HSE06 in the 72-site cell, where both relaxed the forms and the bands. HSE06 had no search of its own. The barrier has no spin polarisation. Single points at 420 eV, with the searches' k-points, then tested the lowest form and the highest saddle against r²SCAN's triplet and, if that lay under 2.5 eV above, against a start with opposite spins. Warnings about magnetism can come from those. There is no zero-point, thermal, spin–orbit or added dispersion term.", "known_errors": "Against measured barriers of interstitials, r²SCAN missed 13 in covalent semiconductors, mostly silicon, by 0.11 eV on average (at worst 0.75 too low); 5 of H, Li and He in TiO₂, SnO₂ and In₂O₃ by 0.42 eV on average (at worst 1.15 too low); and 10 loosely measured ones, most in nitrides, by 0.43 eV on average (at worst 1.15 too low). HSE06 did about as well. None was of a halogen or in HfO₂, ZrO₂ or Al₂O₃, and a measured barrier can include trapping or be along a harder direction. The search can miss a lower form or path. A second one, with other random starts and twice the effort, moved 3 of 97 barriers by over 0.1 eV. VASP, on the same structures, came within 0.02 eV of 18 r²SCAN barriers of closed-shell defects in hosts with a gap, on average, and 0.11 at worst.", "migration_barrier_eV": {"r2SCAN": 0.15, "HSE06": 0.14}, "r2SCAN_barrier_is_for_travel": "along [0 0 1]", "directions": {"about": "These are r²SCAN's as relaxed, and those by extent count from form A. Directions and planes are in the conventional cell, and stand for their equivalents, which together may span more dimensions than one path does. All but the lowest had a lighter search, and so are upper bounds.", "r2SCAN_barriers_by_extent_of_travel_eV": {"along [0 0 1]": 0.15, "in all three dimensions": 1.03}}, "path": {"about": "Structures and energies here are r²SCAN's as relaxed, before the final single points, and energies count from form A. A letter stands for all of a form's copies by symmetry, and a hop may be taken either way. Up to five of the lowest forms are listed, with those on the path. Other atoms than those named may lie well off their sites.", "forms": {"A": {"r2SCAN_energy_eV": 0.0, "is": "Ar between the sites. Nearest to the guest are 10 O at 2.55 to 3.09 Å, 2 Si at 2.78 Å and 2 Si at 3.10 to 3.11 Å."}, "B": {"r2SCAN_energy_eV": 0.13, "is": "Ar between the sites. Nearest to the guest are 4 O at 2.63 to 2.64 Å, 2 Si at 2.74 to 2.75 Å, 6 O at 2.92 to 3.12 Å and 1 Si at 3.28 Å."}}, "hops": [{"hop": 1, "between": ["A", "A"], "largest_moves": "Ar by 3.9 Å", "r2SCAN_energies_along_it_eV": [0.0, 0.05, 0.12, 0.15, 0.15, 0.13, 0.15, 0.14, 0.1, 0.03, 0.0], "is_the_highest": true}], "a_sequence_of_hops_that_repeats": [1], "at_the_highest_saddle": "Nearest to the guest are 8 O at 2.61 to 3.11 Å, 2 Si at 2.77 to 2.78 Å and at least 2 Si at 3.10 to 3.15 Å."}, "r2SCAN_as_relaxed_by_sites_in_the_supercell_eV": {"72": 0.06, "243": 0.15, "72, for the larger cell's form and saddle": 0.16}, "structures": {"about": "The cells are the host's r²SCAN ones. The atoms are those within 4.5 Å of the guest, in Å from it, as r²SCAN relaxed them. The saddle needn't lie beside the lowest form.", "space_group": "P3_221 (154)", "conventional_cell_ang": [[4.921, 0.0, 0.0], [-2.46, 4.262, 0.0], [0.0, 0.0, 5.416]], "supercell_ang": [[-7.381, 12.785, 0.0], [-7.381, -12.785, 0.0], [0.0, 8.523, 16.249]], "lowest_form": ["Ar 0.00 0.00 0.00", "O -0.88 -2.39 0.07", "O -0.89 2.39 -0.09", "O 0.57 -1.41 2.20", "O 0.57 1.41 -2.21", "Si 0.41 2.54 -1.04", "Si 0.41 -2.55 1.04", "O 2.30 0.56 1.60", "O 2.30 -0.56 -1.61", "O -2.49 0.76 1.43", "O -2.49 -0.76 -1.44", "O 1.74 2.54 -0.14", "O 1.74 -2.55 0.14", "Si 1.40 -0.13 2.76", "Si 1.40 0.13 -2.77", "Si -2.19 2.25 0.85", "Si -2.18 -2.25 -0.86", "O 0.41 1.00 3.35", "O 0.41 -1.01 -3.36", "Si 2.77 1.96 0.95", "Si 2.78 -1.97 -0.96", "Si -3.39 0.06 2.60", "Si -3.38 -0.06 -2.61", "O 0.18 3.95 -1.79", "O 0.18 -3.95 1.78", "O -2.05 3.20 2.14", "O -3.39 -2.74 0.07", "O -3.40 2.74 -0.07", "O -2.05 -3.20 -2.15", "O -2.43 -0.60 3.73", "O -2.43 0.59 -3.74"], "highest_saddle": ["Ar 0.00 0.00 0.00", "O -2.57 0.42 -0.01", "O 1.50 -1.96 0.86", "O -0.89 1.75 -1.77", "O 1.31 0.32 2.33", "O 0.04 -2.33 -1.47", "Si 2.26 -0.65 1.45", "Si -2.01 1.83 -0.60", "O 1.69 2.06 -1.13", "O 2.95 0.16 0.24", "Si 0.62 1.97 -2.32", "O -1.91 -1.00 2.24", "Si 1.15 -2.91 -0.42", "O -1.50 2.71 0.64", "Si -3.10 -0.40 1.29", "Si 3.09 1.61 -0.46", "O -1.86 -1.01 -2.83", "Si -1.41 -2.43 -2.18", "O 0.99 0.77 -3.34", "O 0.62 2.87 2.17", "Si 1.11 1.69 3.14", "O -2.48 -2.88 -1.06", "Si -0.41 3.71 1.28", "Si -1.41 -2.34 3.00", "O 2.82 -1.03 -2.83", "O -1.31 -3.52 1.89", "O 2.52 -3.14 -1.23", "O 0.03 -2.10 3.69", "O -3.26 2.50 -1.32", "O 0.58 -4.29 0.17", "O 3.38 -1.16 2.48", "O -3.99 -1.63 0.74", "O 3.50 2.68 0.67", "Si 1.94 -0.34 -4.00", "O 0.39 4.46 0.09"]}, "warnings_in_any_run_including_those_set_aside": {"cutoff_below_recommended": "The cutoff of 420 eV is below the recommended 510 eV.", "lost_moment": "An atom or the cell lost its initial magnetic moment."}, "run_times": ["a first look at one charge, with several r²SCAN relaxations side by side, in our DFT code (73 atoms): 131 s on 16 vCPUs (AMD EPYC).", "a stretch of the search, which is many r²SCAN relaxations and elastic bands, in our DFT code, 2 runs (73 to 244 atoms): 2,003 to 2,404 s each on 16 vCPUs (AMD EPYC).", "r²SCAN single point, in our DFT code, 2 runs (73 atoms): 11 to 13 s each on 16 vCPUs (AMD EPYC).", "r²SCAN single point, at the higher cutoff and on the finer mesh, in our DFT code, 5 runs (244 atoms): 36 to 47 s each on 16 vCPUs (AMD EPYC).", "relaxations in r²SCAN and then in HSE06, in our DFT code, 2 runs (73 atoms): 59 to 74 s each on 16 vCPUs (AMD EPYC).", "elastic bands in r²SCAN and then in HSE06, with their ends' relaxations, in our DFT code, 3 runs (73 atoms): 286 to 360 s each on 16 vCPUs (AMD EPYC).", "HSE06 single point, in our DFT code (73 atoms): 38 s on 16 vCPUs (AMD EPYC).", "r²SCAN single points that test a closed shell against spin-polarised states, in our DFT code, 3 runs (73 to 244 atoms): 33 to 95 s each on 16 vCPUs (AMD EPYC)."]}